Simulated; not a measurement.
{"formula": "ScNi2Sn", "space_group": "Fm-3m", "property": "orbital make-up of the electronic states", "method": {"name": "r²SCAN, with Löwdin's projections of the states", "program": "our DFT code", "known_error": "In our tests on 61 crystals, our DFT code and VASP agreed within 0.05 eV on a centre and 1 point on a share nine times in ten, but another choice of orbitals often changes a share by 10 to 60% of itself, and typically moves a centre by 0.1 eV, or by 0.3 for an early metal's d and 0.7 for a metal's p."}, "notes": ["Our DFT code projects the states on free atoms' orbitals, made orthogonal by Löwdin's method, and our own script averages over energy, so counts and shares are approximate.", "A shell's centre is the mean energy of the middle 80% of its filled states, over all its element's atoms, and its marks are the means around their 10% and 90% points. Its count includes its share of the bonds, so a formally empty shell has one too.", "Energies are from the Fermi level, and states are counted down to −12 eV, or −17 for Sc 3d, Sn 5s and Sn 5p. A shell may have gaps between its marks, so its centre is a mean and needn't be a level. Weight in a distant band can pull a mark far out, and the centre too.", "Densities of states are of both spins, and are converged to about 5%, except beside narrow peaks and in dips. Those at the Fermi level are averaged over about 0.1 eV, so beside a steep edge they take in its tail.", "The rest of the states lies in shells that aren't named, such as most elements' outer s, or in no orbital, as between the atoms. Most metals' empty p shells aren't projected on, so their neighbours' counts and shares take in part of that weight.", "The d shell of Sc is wide enough to take in part of the neighbours' states, so its weight in the filled states and at the Fermi level can be too high.", "These states are calculated without spin–orbit coupling, which would split Sn 5p."], "values": {"filled_shells": {"Sc 3d": {"electrons_per_atom": 2.0, "centre_eV": -2.56, "lower_mark_eV": -5.9, "upper_mark_eV": -0.6}, "Ni 3d": {"electrons_per_atom": 9.0, "centre_eV": -1.94, "lower_mark_eV": -3.1, "upper_mark_eV": -0.9}, "Sn 5s": {"electrons_per_atom": 1.4, "centre_eV": -8.64, "lower_mark_eV": -9.8, "upper_mark_eV": -4.9}, "Sn 5p": {"electrons_per_atom": 3.3, "centre_eV": -3.8, "lower_mark_eV": -5.7, "upper_mark_eV": -1.1}}, "states_at_the_fermi_level_per_eV_per_atom": 0.57, "mean_states_per_eV_per_atom_in_ranges_from_the_fermi_level": {"−1.5 to 0 eV": 0.77, "−0.3 to 0 eV": 0.57, "0 to 0.3 eV": 0.61, "0 to 1.5 eV": 0.38}, "shares_at_the_fermi_level_percent": {"Ni 3d": 55, "Sc 3d": 21, "Sn 5p": 16, "Sn 5s": 1, "the rest": 7}, "states_at_the_fermi_level_per_eV_per_atom_of_its_element": {"Sc 3d": 0.48, "Ni 3d": 0.62, "Sn 5s": 0.028, "Sn 5p": 0.37}}, "structure": {"cell": {"a": 6.21}, "sites": [["Sc", "4a", 0, 0, 0], ["Ni", "8c", 0.25, 0.25, 0.25], ["Sn", "4b", 0.5, 0.5, 0.5]], "relaxed_in": "r²SCAN", "starting_structure": "a measured one from the Crystallography Open Database"}, "ground_state": {"method": "r²SCAN", "program": "our DFT code", "energy_above_hull_meV_per_atom": 4, "magnetic_order": "none"}, "notes_on_the_results": {"notes": ["Within 1.5 eV of the Fermi level the density of states, per eV and atom and averaged over about 0.1 eV, is highest (2.89) at the lower end of that range. Within 1.5 eV of the Fermi level it is lowest (0.17) at −1.00 eV."]}, "run_times": {"this_property": ["Our DFT code, r²SCAN single point with density of states (4 atoms, 10×10×10 k-mesh, 18×18×18 k-mesh for the density of states): 13 s on 4 vCPUs (Intel Xeon)."]}}